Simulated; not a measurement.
{"material": "Hf₃Rh₅ on diamond(111)", "family": "contacts to diamond", "design": {"semiconductor": "diamond", "face": "(111)", "contact": "Hf3Rh5", "termination": null}, "name": "Hf₃Rh₅ on diamond(111)", "semiconductor": "diamond", "semiconductor_face": "(111)", "contact": "Hf3Rh5", "contact_structure": "relaxed from COD 1523697", "contact_space_group": "Pbam", "spin": "none, so any magnetic order is left out", "terminating_element": null, "segregated_element": null, "method": "Periodic cells of alternating semiconductor and contact, each with two interfaces and its own orientation of the contact, which takes the strain. The learned potential PET-MAD chose each cell's endings and arrangement. Our DFT code then relaxed all but the semiconductor's middle in r²SCAN (PAW, 480 eV). A barrier joins r²SCAN's Fermi level to the bulk's HSE06 band edges through the electrostatic potential in that middle, with spin–orbit coupling in the valence edge. It and the interface energy are means of the cell's two interfaces. The interface energy is against the bulk semiconductor and the strained contact, whose strain energy is the learned potential's, at the chemical potentials given, which are in the middle of any range that is left free, and against the pure element for any added atoms. That with no reservoir has each cell at the potentials that favour it least, of those that the two crystals allow. A relaxation has settled once its forces are under 0.12 eV/Å and the next step promises under 0.03 eV, or once they are under 0.35 eV/Å and two steps have gained under 0.03 eV.", "check_against_measurements": {"summary": "This method failed its comparison with measurements on such contacts. Against published hole barriers of 38 contacts on bare or terminated diamond, it was 0.62 eV off (root mean square), and 0.31 eV too high on average. The difference between two contacts or terminations was 0.66 eV off, which ties with the 0.67 eV of predicting none. Compounds and interface energies are unchecked. That comparison came before terminated faces were made to keep their order, and a rerun of most of those cases was no better. The calculated gap is 5.30 eV, against a measured 5.47 (as quoted by Baumann and Nemanich, Journal of Applied Physics 83, 2072, 1998). So these values are this method's, and aren't known to be a real contact's.", "properties": {}}, "notes": ["with one cell, the barrier is that of the arrangement found, and another search could give a different one", "every interface is clean and at 0 K; the search lets the outer 3 to 4 Å of each crystal mix, which for a reactive metal can take up most or all of the contact, as that may be only 11 Å thick", "the search is short and can miss the lowest arrangement, and the barriers have no image lowering or band bending", "the k-mesh is shifted to leave out the zone's centre, so states at a band's very edge aren't sampled; a negative barrier means that the Fermi level lies in the band, and its size is rough", "VASP supplied the band edges' small steps from the k-mesh to the true extrema, and the spin–orbit shift"], "electron_barrier_eV": 4.09, "hole_barrier_eV": 1.21, "hse06_band_gap_eV": 5.3, "interface_energy_J_per_m2": 3.75, "interface_energy_with_no_reservoir_J_per_m2": 4.04, "values_are": "means over the cells", "cells_without_a_result": 0, "barrier_standard_error_eV": 0.14, "barrier_standard_error_is": "from the 0.14 eV by which such a contact's cells usually scatter", "chemical_potentials_against_the_elements_eV": {"C": 0.0, "Hf": -1.26, "Rh": -0.76}, "cells": [{"contact_face": "(110)", "contact_strains_percent": [3.3, 2.2], "area_angstrom2": 54.9, "formula": "C180Hf16Rh24", "electron_barrier_eV": 4.09, "hole_barrier_eV": 1.21, "interface_energy_J_per_m2": 3.75, "k_mesh": [6, 2, 1], "largest_force_eV_per_angstrom": 0.276, "relaxation_settled": true, "thickest_mixed_layer_angstrom": 0.0, "contact_atoms": 40, "contact_atoms_over_3.6_angstrom_from_the_semiconductors": 24, "structure_from_the_learned_potential": {"lattice_angstrom": [[0.0, 4.361, 0.0], [-12.589, 0.0, 0.0], [-4.817, -1.91, 31.169]], "species": ["Rh", "Rh", "Hf", "Rh", "Rh", "Hf", "Rh", "Hf", "Rh", "Hf", "C", "C", "C", "C", "C", "C", "C", "C", "C", "C", "C", "C", "C", "C", "C", "C", "C", "C", "C", "C", "C", "C", "C", "C", "C", "C", "C", "C", "C", "C", "C", "C", "C", "C", "C", "C", "C", "C", "C", "C", "C", "C", "C", "C", "C", "C", "C", "C", "C", "C", "C", "C", "C", "C", "C", "C", "C", "C", "C", "C", "C", "C", "C", "C", "C", "C", "C", "C", "C", "C", "C", "C", "C", "C", "C", "C", "C", "C", "C", "C", "C", "C", "C", "C", "C", "C", "C", "C", "C", "C", "C", "C", "C", "C", "C", "C", "C", "C", "C", "C", "C", "C", "C", "C", "C", "C", "C", "C", "C", "C", "C", "C", "C", "C", "C", "C", "C", "C", "C", "C", "C", "C", "C", "C", "C", "C", "C", "C", "C", "C", "C", "C", "C", "C", "C", "C", "C", "C", "C", "C", "C", "C", "C", "C", "C", "C", "C", "C", "C", "C", "C", "C", "C", "C", "C", "C", "C", "C", "C", "C", "C", "C", "C", "C", "C", "C", "C", "C", "C", "C", "C", "C", "C", "C", "C", "C", "C", "C", "C", "C", "Hf", "Rh", "Hf", "Rh", "Hf", "Rh", "Rh", "Hf", "Rh", "Rh", "Hf", "Rh", "Rh", "Hf", "Rh", "Rh", "Hf", "Rh", "Rh", "Hf", "Hf", "Rh", "Rh", "Hf", "Rh", "Rh", "Hf", "Rh", "Rh", "Hf"], "cartesian_positions_angstrom": [[-7.367, 3.832, -12.426], [-12.16, 1.684, -12.108], [-9.296, 1.637, -11.774], [-1.741, 4.03, -11.613], [-3.863, 1.6, -11.128], [-5.338, 3.844, -10.496], [-6.951, 1.687, -10.487], [-11.539, 3.935, -10.471], [-8.901, 3.868, -10.278], [-1.416, 1.965, -10.116], [-6.312, 0.749, -8.51], [-3.787, 0.742, -8.51], [-10.051, 2.94, -8.49], [-5.035, 2.92, -8.478], [-11.352, 0.728, -8.483], [0.002, 2.919, -8.478], [-7.547, 2.9, -8.466], [-8.829, 0.686, -8.441], [-2.52, 2.916, -8.434], [-1.256, 0.704, -8.387], [-10.084, 1.449, -8.061], [-5.043, 1.477, -8.034], [-3.778, 3.644, -8.032], [-6.288, 3.64, -8.02], [-7.572, 1.445, -8.021], [-11.329, 3.645, -8.0], [-2.533, 1.452, -7.987], [-12.578, 1.451, -7.967], [-8.808, 3.628, -7.95], [-1.262, 3.638, -7.967], [-5.042, 1.456, -6.435], [-10.071, 1.457, -6.431], [-6.297, 3.652, -6.425], [-3.77, 3.644, -6.421], [-11.325, 3.633, -6.412], [-7.555, 1.456, -6.424], [-2.524, 1.453, -6.408], [0.004, 1.454, -6.403], [-1.259, 3.628, -6.403], [-8.803, 3.618, -6.397], [-5.03, 0.002, -5.923], [-6.296, 2.192, -5.931], [-11.327, 2.182, -5.915], [-3.788, 2.185, -5.921], [-10.061, 0.002, -5.921], [-7.555, 4.364, -5.909], [-8.815, 2.17, -5.905], [0.0, -0.003, -5.907], [-1.257, 2.179, -5.905], [-2.519, 4.364, -5.905], [-11.329, 2.181, -4.368], [-5.039, -0.006, -4.373], [-3.78, 2.182, -4.37], [-6.298, 2.181, -4.378], [-10.075, 0.004, -4.37], [-12.588, 4.361, -4.365], [-8.812, 2.182, -4.366], [-7.557, 0.004, -4.368], [-1.256, 2.181, -4.364], [-2.516, -0.002, -4.36], [-3.782, 0.725, -3.862], [-5.042, 2.902, -3.858], [-1.26, 0.728, -3.85], [-2.518, 2.902, -3.854], [-11.334, 0.726, -3.852], [0.001, 2.91, -3.852], [-8.816, 0.729, -3.858], [-10.07, 2.911, -3.855], [-6.296, 0.727, -3.864], [-7.552, 2.912, -3.855], [-3.777, 0.727, -2.313], [-5.036, 2.907, -2.313], [-1.259, 0.727, -2.313], [-2.518, 2.907, -2.313], [-11.33, 0.727, -2.313], [0.0, 2.907, -2.313], [-8.812, 0.727, -2.313], [-10.071, 2.907, -2.313], [-6.294, 0.727, -2.313], [-7.553, 2.907, -2.313], [-2.518, 1.454, -1.799], [-3.777, 3.634, -1.799], [0.0, 1.454, -1.799], [-1.259, 3.634, -1.799], [-10.071, 1.454, -1.799], [-11.33, 3.634, -1.799], [-7.553, 1.454, -1.799], [-8.812, 3.634, -1.799], [-5.036, 1.454, -1.799], [-6.294, 3.634, -1.799], [-2.518, 1.454, -0.257], [-3.777, 3.634, -0.257], [0.0, 1.454, -0.257], [-1.259, 3.634, -0.257], [-10.071, 1.454, -0.257], [-11.33, 3.634, -0.257], [-7.553, 1.454, -0.257], [-8.812, 3.634, -0.257], [-5.036, 1.454, -0.257], [-6.294, 3.634, -0.257], [-1.259, 2.18, 0.257], [-2.518, 4.361, 0.257], [-11.33, 2.18, 0.257], [0.0, 4.361, 0.257], [-8.812, 2.18, 0.257], [-10.071, 4.361, 0.257], [-6.294, 2.18, 0.257], [-7.553, 4.361, 0.257], [-3.777, 2.18, 0.257], [-5.036, 4.361, 0.257], [-1.259, 2.18, 1.799], [-2.518, 4.361, 1.799], [-11.33, 2.18, 1.799], [0.0, 4.361, 1.799], [-8.812, 2.18, 1.799], [-10.071, 4.361, 1.799], [-6.294, 2.18, 1.799], [-7.553, 4.361, 1.799], [-3.777, 2.18, 1.799], [-5.036, 4.361, 1.799], [0.0, 2.907, 2.313], [-1.259, 0.727, 2.313], [-10.071, 2.907, 2.313], [-11.33, 0.727, 2.313], [-7.553, 2.907, 2.313], [-8.812, 0.727, 2.313], [-5.036, 2.907, 2.313], [-6.294, 0.727, 2.313], [-2.518, 2.907, 2.313], [-3.777, 0.727, 2.313], [-0.006, 2.907, 3.855], [-1.261, 0.722, 3.856], [-10.062, 2.913, 3.853], [-11.322, 0.727, 3.852], [-7.549, 2.908, 3.857], [-8.809, 0.728, 3.846], [-5.036, 2.911, 3.857], [-6.287, 0.721, 3.855], [-2.525, 2.905, 3.854], [-3.771, 0.726, 3.861], [-8.808, 3.64, 4.36], [-2.519, 1.456, 4.375], [-7.55, 1.453, 4.359], [-12.582, 1.446, 4.366], [-10.066, 1.456, 4.36], [-1.266, 3.632, 4.361], [-11.333, 3.633, 4.364], [-6.288, 3.633, 4.372], [-3.779, 3.633, 4.376], [-5.026, 1.456, 4.366], [-8.808, 3.632, 5.895], [-10.07, 1.457, 5.904], [-7.547, 1.458, 5.905], [-2.519, 1.454, 5.909], [-1.264, 3.641, 5.905], [-11.333, 3.633, 5.909], [0.004, 1.448, 5.919], [-6.282, 3.632, 5.92], [-5.037, 1.448, 5.921], [-3.774, 3.638, 5.927], [-8.812, 2.187, 6.396], [-1.259, 2.188, 6.394], [-7.546, 0.003, 6.401], [-10.068, 0.001, 6.398], [-11.33, 2.185, 6.414], [-6.291, 2.171, 6.421], [-2.511, 0.0, 6.426], [-3.769, 2.175, 6.423], [-12.591, -0.008, 6.431], [-5.032, 4.359, 6.439], [-8.815, 2.188, 7.962], [-1.262, 2.197, 7.95], [-10.086, 0.015, 7.967], [-7.544, -0.0, 7.983], [-11.331, 2.18, 8.0], [-2.516, 0.019, 8.017], [-3.779, 2.186, 8.021], [-6.297, 2.175, 8.033], [-5.033, 4.348, 8.036], [-12.584, 0.013, 8.062], [-8.814, 0.757, 8.383], [-7.554, 2.898, 8.438], [-1.256, 0.775, 8.436], [-2.519, 2.928, 8.468], [-10.076, 2.908, 8.478], [-11.318, 0.734, 8.483], [-5.037, 2.903, 8.473], [-0.018, 2.884, 8.49], [-6.294, 0.713, 8.507], [-3.765, 0.714, 8.512], [-8.65, 3.862, 10.121], [-1.164, 1.953, 10.287], [-11.117, 1.887, 10.474], [-3.116, 4.135, 10.488], [-4.726, 1.983, 10.502], [-6.204, 4.222, 11.127], [-8.331, 1.798, 11.624], [-0.768, 4.182, 11.776], [-10.491, 4.132, 12.114], [-2.702, 1.99, 12.429], [-4.225, 4.16, 13.065], [-5.974, 2.006, 13.124], [-12.39, 1.973, 13.122], [-7.876, 4.092, 13.268], [-9.575, 1.926, 13.935], [-1.733, 4.142, 14.212], [-11.36, 4.129, 14.619], [-3.785, 1.966, 14.981], [-5.887, 4.153, 15.237], [-7.442, 1.955, 15.585], [-1.148, 1.955, 15.585], [-8.997, 4.117, 15.936], [-11.1, 1.948, 16.197], [-3.525, 4.142, 16.553], [-0.562, 4.128, 16.959], [-5.308, 1.984, 17.24], [-7.005, 4.181, 17.901], [-8.91, 1.907, 18.047], [-2.496, 1.939, 18.054], [-10.659, 4.113, 18.106]]}, "structure_relaxed_in_r2scan": {"lattice_angstrom": [[0.0, 4.361, 0.0], [-12.589, 0.0, 0.0], [-4.738, -1.975, 31.154]], "species": ["Rh", "Rh", "Hf", "Rh", "Rh", "Hf", "Rh", "Hf", "Rh", "Hf", "C", "C", "C", "C", "C", "C", "C", "C", "C", "C", "C", "C", "C", "C", "C", "C", "C", "C", "C", "C", "C", "C", "C", "C", "C", "C", "C", "C", "C", "C", "C", "C", "C", "C", "C", "C", "C", "C", "C", "C", "C", "C", "C", "C", "C", "C", "C", "C", "C", "C", "C", "C", "C", "C", "C", "C", "C", "C", "C", "C", "C", "C", "C", "C", "C", "C", "C", "C", "C", "C", "C", "C", "C", "C", "C", "C", "C", "C", "C", "C", "C", "C", "C", "C", "C", "C", "C", "C", "C", "C", "C", "C", "C", "C", "C", "C", "C", "C", "C", "C", "C", "C", "C", "C", "C", "C", "C", "C", "C", "C", "C", "C", "C", "C", "C", "C", "C", "C", "C", "C", "C", "C", "C", "C", "C", "C", "C", "C", "C", "C", "C", "C", "C", "C", "C", "C", "C", "C", "C", "C", "C", "C", "C", "C", "C", "C", "C", "C", "C", "C", "C", "C", "C", "C", "C", "C", "C", "C", "C", "C", "C", "C", "C", "C", "C", "C", "C", "C", "C", "C", "C", "C", "C", "C", "C", "C", "C", "C", "C", "C", "Hf", "Rh", "Hf", "Rh", "Hf", "Rh", "Rh", "Hf", "Rh", "Rh", "Hf", "Rh", "Rh", "Hf", "Rh", "Rh", "Hf", "Rh", "Rh", "Hf", "Hf", "Rh", "Rh", "Hf", "Rh", "Rh", "Hf", "Rh", "Rh", "Hf"], "cartesian_positions_angstrom": [[-7.41, 3.825, -12.413], [-12.196, 1.705, -12.149], [-9.323, 1.645, -11.792], [-1.722, 4.057, -11.618], [-3.871, 1.628, -11.057], [-5.329, 3.882, -10.493], [-6.987, 1.689, -10.478], [-11.505, 3.947, -10.455], [-8.9, 3.922, -10.27], [-1.388, 2.003, -10.126], [-6.309, 0.744, -8.51], [-3.787, 0.738, -8.515], [-10.056, 2.933, -8.486], [-5.029, 2.9, -8.479], [-11.352, 0.735, -8.48], [-0.0, 2.91, -8.469], [-7.541, 2.889, -8.469], [-8.83, 0.69, -8.442], [-2.527, 2.91, -8.43], [-1.253, 0.699, -8.404], [-10.083, 1.454, -8.062], [-5.039, 1.46, -8.021], [-3.777, 3.638, -8.043], [-6.296, 3.628, -8.026], [-7.569, 1.442, -8.001], [-11.325, 3.64, -7.996], [-2.534, 1.445, -7.983], [-12.582, 1.449, -7.966], [-8.809, 3.621, -7.946], [-1.262, 3.633, -7.974], [-5.04, 1.451, -6.434], [-10.07, 1.466, -6.434], [-6.296, 3.639, -6.43], [-3.776, 3.641, -6.43], [-11.325, 3.637, -6.416], [-7.566, 1.447, -6.422], [-2.52, 1.451, -6.411], [-0.001, 1.46, -6.407], [-1.256, 3.63, -6.405], [-8.808, 3.627, -6.398], [-5.036, 0.0, -5.928], [-6.302, 2.177, -5.928], [-11.329, 2.185, -5.915], [-3.78, 2.182, -5.924], [-10.069, 0.007, -5.919], [-7.552, 4.359, -5.912], [-8.813, 2.18, -5.908], [0.003, 0.003, -5.912], [-1.261, 2.182, -5.904], [-2.519, 4.359, -5.914], [-11.327, 2.175, -4.363], [-5.038, 0.012, -4.373], [-3.779, 2.192, -4.369], [-6.295, 2.189, -4.371], [-10.072, -0.005, -4.367], [-12.588, 4.358, -4.366], [-8.811, 2.172, -4.364], [-7.553, 0.002, -4.367], [-1.264, 2.18, -4.363], [-2.524, 0.009, -4.367], [-3.78, 0.737, -3.857], [-5.037, 2.918, -3.859], [-1.258, 0.726, -3.854], [-2.518, 2.918, -3.855], [-11.329, 0.72, -3.854], [0.001, 2.905, -3.855], [-8.816, 0.723, -3.853], [-10.069, 2.901, -3.854], [-6.299, 0.733, -3.858], [-7.556, 2.91, -3.856], [-3.777, 0.727, -2.313], [-5.036, 2.907, -2.313], [-1.259, 0.727, -2.313], [-2.518, 2.907, -2.313], [-11.33, 0.727, -2.313], [0.0, 2.907, -2.313], [-8.812, 0.727, -2.313], [-10.071, 2.907, -2.313], [-6.294, 0.727, -2.313], [-7.553, 2.907, -2.313], [-2.518, 1.454, -1.799], [-3.777, 3.634, -1.799], [0.0, 1.454, -1.799], [-1.259, 3.634, -1.799], [-10.071, 1.454, -1.799], [-11.33, 3.634, -1.799], [-7.553, 1.454, -1.799], [-8.812, 3.634, -1.799], [-5.036, 1.454, -1.799], [-6.294, 3.634, -1.799], [-2.518, 1.454, -0.257], [-3.777, 3.634, -0.257], [0.0, 1.454, -0.257], [-1.259, 3.634, -0.257], [-10.071, 1.454, -0.257], [-11.33, 3.634, -0.257], [-7.553, 1.454, -0.257], [-8.812, 3.634, -0.257], [-5.036, 1.454, -0.257], [-6.294, 3.634, -0.257], [-1.259, 2.18, 0.257], [-2.518, 4.361, 0.257], [-11.33, 2.18, 0.257], [0.0, 4.361, 0.257], [-8.812, 2.18, 0.257], [-10.071, 4.361, 0.257], [-6.294, 2.18, 0.257], [-7.553, 4.361, 0.257], [-3.777, 2.18, 0.257], [-5.036, 4.361, 0.257], [-1.259, 2.18, 1.799], [-2.518, 4.361, 1.799], [-11.33, 2.18, 1.799], [0.0, 4.361, 1.799], [-8.812, 2.18, 1.799], [-10.071, 4.361, 1.799], [-6.294, 2.18, 1.799], [-7.553, 4.361, 1.799], [-3.777, 2.18, 1.799], [-5.036, 4.361, 1.799], [0.0, 2.907, 2.313], [-1.259, 0.727, 2.313], [-10.071, 2.907, 2.313], [-11.33, 0.727, 2.313], [-7.553, 2.907, 2.313], [-8.812, 0.727, 2.313], [-5.036, 2.907, 2.313], [-6.294, 0.727, 2.313], [-2.518, 2.907, 2.313], [-3.777, 0.727, 2.313], [-0.005, 2.909, 3.854], [-1.255, 0.726, 3.853], [-10.078, 2.905, 3.856], [-11.333, 0.728, 3.854], [-7.553, 2.905, 3.855], [-8.809, 0.729, 3.856], [-5.039, 2.905, 3.858], [-6.294, 0.727, 3.856], [-2.519, 2.905, 3.856], [-3.777, 0.726, 3.859], [-8.814, 3.633, 4.361], [-2.518, 1.451, 4.363], [-7.549, 1.454, 4.369], [-12.588, 1.454, 4.37], [-10.074, 1.452, 4.364], [-1.261, 3.638, 4.365], [-11.338, 3.636, 4.366], [-6.293, 3.634, 4.372], [-3.779, 3.63, 4.37], [-5.036, 1.453, 4.37], [-8.813, 3.638, 5.903], [-10.07, 1.455, 5.909], [-7.553, 1.458, 5.915], [-2.52, 1.449, 5.91], [-1.263, 3.64, 5.908], [-11.333, 3.633, 5.918], [-0.003, 1.454, 5.923], [-6.291, 3.632, 5.926], [-5.039, 1.453, 5.925], [-3.774, 3.631, 5.926], [-8.814, 2.19, 6.405], [-1.269, 2.192, 6.398], [-7.552, 0.005, 6.412], [-10.073, -0.001, 6.406], [-11.33, 2.18, 6.418], [-6.296, 2.176, 6.43], [-2.514, 0.001, 6.424], [-3.776, 2.171, 6.43], [-12.594, -0.007, 6.431], [-5.032, 4.364, 6.433], [-8.806, 2.182, 7.973], [-1.261, 2.193, 7.946], [-10.074, 0.006, 7.965], [-7.536, 0.004, 7.983], [-11.336, 2.175, 7.997], [-2.502, 0.011, 8.002], [-3.773, 2.187, 8.025], [-6.291, 2.171, 8.042], [-5.031, 4.355, 8.019], [-12.576, -0.001, 8.059], [-8.813, 0.754, 8.404], [-7.541, 2.901, 8.433], [-1.24, 0.763, 8.441], [-2.528, 2.925, 8.47], [-10.07, 2.905, 8.468], [-11.307, 0.718, 8.479], [-5.041, 2.916, 8.477], [-0.016, 2.882, 8.488], [-6.284, 0.711, 8.515], [-3.762, 0.71, 8.509], [-8.685, 3.81, 10.125], [-1.176, 1.896, 10.268], [-11.158, 1.868, 10.455], [-3.089, 4.13, 10.479], [-4.748, 1.936, 10.494], [-6.204, 4.189, 11.058], [-8.356, 1.757, 11.618], [-0.753, 4.171, 11.791], [-10.469, 4.111, 12.148], [-2.666, 1.993, 12.412], [-4.2, 4.127, 13.019], [-5.974, 1.974, 13.104], [-12.324, 1.962, 13.144], [-7.866, 4.064, 13.255], [-9.548, 1.914, 13.972], [-1.715, 4.095, 14.203], [-11.33, 4.11, 14.645], [-3.752, 1.915, 14.927], [-5.855, 4.121, 15.187], [-7.408, 1.922, 15.577], [-1.114, 1.922, 15.576], [-8.962, 4.083, 15.967], [-11.064, 1.93, 16.226], [-3.486, 4.095, 16.508], [-0.512, 4.111, 16.95], [-5.268, 1.929, 17.182], [-6.95, 4.14, 17.9], [-8.842, 1.869, 18.051], [-2.491, 1.881, 18.009], [-10.615, 4.077, 18.135]]}}], "notes_on_the_results": {"notes": ["the search could add or remove atoms at the chemical potentials given, as if from a reservoir, and the interface energy includes what that gained; had the two crystals been their only source, with pure elements left over, the same cells would give 4.04 J/m², or less if those elements reacted in turn"]}, "run_times": ["structure search with the learned potential PET-MAD (220 atoms): 1,324 s on 16 vCPUs (AMD EPYC).", "r²SCAN relaxation in our DFT code (220 atoms): 969 s on 16 vCPUs (Intel Xeon).", "r²SCAN single point in our DFT code (220 atoms): 651 s on 16 vCPUs (Intel Xeon)."]}